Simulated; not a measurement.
{"material": "amorphous Ti₀.₆Nb₀.₄O₂.₂ on GaN", "family": "amorphous insulators on GaN and silicon carbide", "design": {"channel": "GaN", "host": "Ti", "guest": "Nb", "share": 0.4, "nitrogen": 0}, "what": "one periodic stack of amorphous Ti₀.₆Nb₀.₄O₂.₂ and GaN(0001), with two interfaces", "formula": "Ga120Nb14Ti21H18N120O86", "method": "Quenched from the melt with the learned potential PET-MAD, and partly relaxed in r²SCAN with the channel's inner planes held. The barriers use this stack's line-up, HSE06 edges for the channel, and dielectric-dependent PBE0 edges for the vibrating glass. The channel is two mirrored halves, whose backs are capped with hydrogen and face each other across a gap.", "check_against_measurements": {"summary": "Barriers for holes were compared with 18 photoemission values from three groups, mostly of simple oxides on GaN. A change of insulator within one group's values was 0.63 eV off, against 1.03 eV for predicting no change, but among the metal oxides alone it was hardly better than predicting no change. Barriers for electrons failed the same check (1.6 eV off, no better than no change), and oxynitrides, the interface's own dipole and the other properties are unchecked.", "properties": {"barrier for holes": {"bar": "missed, with an error in a change of 0.63 eV, where 0.5 was allowed and predicting no change gives 1.03", "least_change_taken_as_resolved": "0.65 eV"}}, "failed": {"barrier for electrons": "an error in a change of 1.63 eV, against a bar of 0.50 and 1.60 for predicting no change"}}, "known_limit": "Against 12 measured cases on GaN and SiC, ten of this method's conduction edges were within about 0.8 eV, as often high as low. MgO's was about 3 eV too low, and that of an oxide of Al and Ti 1.5 eV too high. So a change in the barrier for electrons between insulators was no better than predicting none.", "caveats": ["By our own rule, a cell is partly crystallised if its cations' strongest Bragg peak is over half a perfect crystal's. Glassy ones have 0.15 to 0.4 of it, and some lie between.", "The hybrid's gaps of these glasses can miss those of real films by about 2 eV either way. Silica's is 9.9 eV against a measured 8.9 (Afanas'ev and Stesmans, 2000), and MgO's barriers on GaN are 2.3 eV for holes and 0.1 for electrons, against a measured 1.2 and 2.8 (Supardan and colleagues, 2019)."], "against_photoemission": "This very pair wasn't compared. In the check's TiO₂ on GaN, the insulator's conduction edge over the channel's valence edge is 0.53 eV above one group's measured value, and the barrier for holes is 0.34 eV above one group's measured value. This design may miss by another amount.", "quench_ps": 14.1, "partly_crystallised": false, "strongest_bragg_peak_of_the_cations": 0.26, "barriers_ev": {"electrons": 1.028, "holes": 0.822}, "r2scan_gap_at_one_k_point_ev": 2.425, "largest_force_left_ev_angstrom": 0.133, "structure_from_learned_potential": {"lattice_angstrom": [[9.567, 5.524, 0.0], [-9.567, 5.524, 0.0], [0.0, 0.0, 48.364]], "sites_fractional": [["Ga", 0.9984, 0.5028, 0.5733], ["Ga", 0.1637, 0.8388, 0.58], ["Ga", 0.0006, 0.0067, 0.5801], ["Ga", 0.1677, 0.3358, 0.5801], ["Ga", 0.3341, 0.6726, 0.5828], ["Ga", 0.3308, 0.1707, 0.58], ["Ga", 0.501, 0.5051, 0.5796], ["Ga", 0.6643, 0.8394, 0.5805], ["Ga", 0.4992, 0.0103, 0.5821], ["Ga", 0.6642, 0.336, 0.5808], ["Ga", 0.8342, 0.6765, 0.5789], ["Ga", 0.831, 0.1715, 0.5792], ["N", 0.1668, 0.671, 0.5677], ["N", 0.3312, 0.0026, 0.5672], ["N", 0.1657, 0.1705, 0.566], ["N", 0.3332, 0.5063, 0.5681], ["N", 0.4956, 0.8402, 0.5681], ["N", 0.4992, 0.3363, 0.5669], ["N", 0.6664, 0.6742, 0.5663], ["N", 0.833, 0.0056, 0.5672], ["N", 0.6642, 0.1716, 0.5664], ["N", 0.8315, 0.5045, 0.5668], ["N", 0.9994, 0.8394, 0.566], ["N", 0.0015, 0.3373, 0.5664], ["Ga", 0.1691, 0.6692, 0.5262], ["Ga", 0.3339, 0.0008, 0.5268], ["Ga", 0.1667, 0.1666, 0.5262], ["Ga", 0.3335, 0.5012, 0.5271], ["Ga", 0.4993, 0.8347, 0.5273], ["Ga", 0.4996, 0.3333, 0.5266], ["Ga", 0.6664, 0.668, 0.5263], ["Ga", 0.8333, 0.0001, 0.5267], ["Ga", 0.6654, 0.1667, 0.5265], ["Ga", 0.8311, 0.5001, 0.5257], ["Ga", 0.0002, 0.8345, 0.5261], ["Ga", 0.0004, 0.332, 0.5256], ["N", 0.0, 0.5, 0.5132], ["N", 0.1667, 0.8333, 0.5132], ["N", 0.0, 0.0, 0.5132], ["N", 0.1667, 0.3333, 0.5132], ["N", 0.3333, 0.6667, 0.5132], ["N", 0.3333, 0.1667, 0.5132], ["N", 0.5, 0.5, 0.5132], ["N", 0.6667, 0.8333, 0.5132], ["N", 0.5, 0.0, 0.5132], ["N", 0.6667, 0.3333, 0.5132], ["N", 0.8333, 0.6667, 0.5132], ["N", 0.8333, 0.1667, 0.5132], ["Ga", 0.0, 0.5, 0.4727], ["Ga", 0.1667, 0.8333, 0.4727], ["Ga", 0.0, 0.0, 0.4727], ["Ga", 0.1667, 0.3333, 0.4727], ["Ga", 0.3333, 0.6667, 0.4727], ["Ga", 0.3333, 0.1667, 0.4727], ["Ga", 0.5, 0.5, 0.4727], ["Ga", 0.6667, 0.8333, 0.4727], ["Ga", 0.5, 0.0, 0.4727], ["Ga", 0.6667, 0.3333, 0.4727], ["Ga", 0.8333, 0.6667, 0.4727], ["Ga", 0.8333, 0.1667, 0.4727], ["N", 0.1667, 0.6667, 0.4595], ["N", 0.3333, 1.0, 0.4595], ["N", 0.1667, 0.1667, 0.4595], ["N", 0.3333, 0.5, 0.4595], ["N", 0.5, 0.8333, 0.4595], ["N", 0.5, 0.3333, 0.4595], ["N", 0.6667, 0.6667, 0.4595], ["N", 0.8333, 1.0, 0.4595], ["N", 0.6667, 0.1667, 0.4595], ["N", 0.8333, 0.5, 0.4595], ["N", 0.0, 0.8333, 0.4595], ["N", 1.0, 0.3333, 0.4595], ["Ga", 0.1667, 0.6667, 0.419], ["Ga", 0.3333, 1.0, 0.419], ["Ga", 0.1667, 0.1667, 0.419], ["Ga", 0.3333, 0.5, 0.419], ["Ga", 0.5, 0.8333, 0.419], ["Ga", 0.5, 0.3333, 0.419], ["Ga", 0.6667, 0.6667, 0.419], ["Ga", 0.8333, 1.0, 0.419], ["Ga", 0.6667, 0.1667, 0.419], ["Ga", 0.8333, 0.5, 0.419], ["Ga", 0.0, 0.8333, 0.419], ["Ga", 1.0, 0.3333, 0.419], ["N", 0.0, 0.5, 0.4058], ["N", 0.1667, 0.8333, 0.4058], ["N", 0.0, 0.0, 0.4058], ["N", 0.1667, 0.3333, 0.4058], ["N", 0.3333, 0.6667, 0.4058], ["N", 0.3333, 0.1667, 0.4058], ["N", 0.5, 0.5, 0.4058], ["N", 0.6667, 0.8333, 0.4058], ["N", 0.5, 0.0, 0.4058], ["N", 0.6667, 0.3333, 0.4058], ["N", 0.8333, 0.6667, 0.4058], ["N", 0.8333, 0.1667, 0.4058], ["Ga", 0.0, 0.5, 0.3653], ["Ga", 0.1667, 0.8333, 0.3653], ["Ga", 0.0, 0.0, 0.3653], ["Ga", 0.1667, 0.3333, 0.3653], ["Ga", 0.3333, 0.6667, 0.3653], ["Ga", 0.3333, 0.1667, 0.3653], ["Ga", 0.5, 0.5, 0.3653], ["Ga", 0.6667, 0.8333, 0.3653], ["Ga", 0.5, 0.0, 0.3653], ["Ga", 0.6667, 0.3333, 0.3653], ["Ga", 0.8333, 0.6667, 0.3653], ["Ga", 0.8333, 0.1667, 0.3653], ["N", 0.1667, 0.6667, 0.3521], ["N", 0.3333, 1.0, 0.3521], ["N", 0.1667, 0.1667, 0.3521], ["N", 0.3333, 0.5, 0.3521], ["N", 0.5, 0.8333, 0.3521], ["N", 0.5, 0.3333, 0.3521], ["N", 0.6667, 0.6667, 0.3521], ["N", 0.8333, 1.0, 0.3521], ["N", 0.6667, 0.1667, 0.3521], ["N", 0.8333, 0.5, 0.3521], ["N", 0.0, 0.8333, 0.3521], ["N", 1.0, 0.3333, 0.3521], ["H", 0.3333, 1.0, 0.331], ["H", 0.1667, 0.1667, 0.331], ["H", 0.3333, 0.5, 0.331], ["H", 0.5, 0.8333, 0.331], ["H", 0.6667, 0.6667, 0.331], ["H", 0.6667, 0.1667, 0.331], ["H", 0.8333, 0.5, 0.331], ["H", 0.0, 0.8333, 0.331], ["H", 1.0, 0.3333, 0.331], ["Ga", 0.0017, 0.503, 0.9989], ["Ga", 0.168, 0.8341, 0.0006], ["Ga", 0.0049, 0.0017, 0.0014], ["Ga", 0.1698, 0.3339, 0.0011], ["Ga", 0.3325, 0.6684, 0.0003], ["Ga", 0.3331, 0.1655, 0.0021], ["Ga", 0.5021, 0.5037, 0.0015], ["Ga", 0.6656, 0.8347, 0.0015], ["Ga", 0.5002, 0.0004, 0.0007], ["Ga", 0.6637, 0.3358, 0.9966], ["Ga", 0.8345, 0.6724, 0.0004], ["Ga", 0.8352, 0.1645, 0.9993], ["N", 0.1666, 0.6668, 0.0138], ["N", 0.3345, 0.9995, 0.0143], ["N", 0.1684, 0.1683, 0.015], ["N", 0.3342, 0.5033, 0.0134], ["N", 0.499, 0.8342, 0.0141], ["N", 0.5005, 0.3347, 0.0132], ["N", 0.6689, 0.6707, 0.0147], ["N", 0.8353, 0.9998, 0.0135], ["N", 0.6698, 0.1708, 0.0114], ["N", 0.8319, 0.5008, 0.0114], ["N", 0.0026, 0.834, 0.0142], ["N", 0.0001, 0.334, 0.012], ["Ga", 0.1667, 0.6667, 0.0537], ["Ga", 0.3332, 0.9994, 0.0541], ["Ga", 0.1669, 0.1667, 0.0545], ["Ga", 0.3337, 0.5008, 0.0537], ["Ga", 0.4996, 0.8333, 0.054], ["Ga", 0.5008, 0.3336, 0.0535], ["Ga", 0.6675, 0.6675, 0.0543], ["Ga", 0.8337, 0.9999, 0.0538], ["Ga", 0.6673, 0.1679, 0.0527], ["Ga", 0.8329, 0.4998, 0.0526], ["Ga", 0.0005, 0.8333, 0.054], ["Ga", 1.0, 0.3336, 0.0531], ["N", 0.0, 0.5, 0.0669], ["N", 0.1667, 0.8333, 0.0669], ["N", 0.0, 0.0, 0.0669], ["N", 0.1667, 0.3333, 0.0669], ["N", 0.3333, 0.6667, 0.0669], ["N", 0.3333, 0.1667, 0.0669], ["N", 0.5, 0.5, 0.0669], ["N", 0.6667, 0.8333, 0.0669], ["N", 0.5, 0.0, 0.0669], ["N", 0.6667, 0.3333, 0.0669], ["N", 0.8333, 0.6667, 0.0669], ["N", 0.8333, 0.1667, 0.0669], ["Ga", 0.0, 0.5, 0.1074], ["Ga", 0.1667, 0.8333, 0.1074], ["Ga", 0.0, 0.0, 0.1074], ["Ga", 0.1667, 0.3333, 0.1074], ["Ga", 0.3333, 0.6667, 0.1074], ["Ga", 0.3333, 0.1667, 0.1074], ["Ga", 0.5, 0.5, 0.1074], ["Ga", 0.6667, 0.8333, 0.1074], ["Ga", 0.5, 0.0, 0.1074], ["Ga", 0.6667, 0.3333, 0.1074], ["Ga", 0.8333, 0.6667, 0.1074], ["Ga", 0.8333, 0.1667, 0.1074], ["N", 0.1667, 0.6667, 0.1206], ["N", 0.3333, 1.0, 0.1206], ["N", 0.1667, 0.1667, 0.1206], ["N", 0.3333, 0.5, 0.1206], ["N", 0.5, 0.8333, 0.1206], ["N", 0.5, 0.3333, 0.1206], ["N", 0.6667, 0.6667, 0.1206], ["N", 0.8333, 1.0, 0.1206], ["N", 0.6667, 0.1667, 0.1206], ["N", 0.8333, 0.5, 0.1206], ["N", 0.0, 0.8333, 0.1206], ["N", 1.0, 0.3333, 0.1206], ["Ga", 0.1667, 0.6667, 0.1611], ["Ga", 0.3333, 1.0, 0.1611], ["Ga", 0.1667, 0.1667, 0.1611], ["Ga", 0.3333, 0.5, 0.1611], ["Ga", 0.5, 0.8333, 0.1611], ["Ga", 0.5, 0.3333, 0.1611], ["Ga", 0.6667, 0.6667, 0.1611], ["Ga", 0.8333, 1.0, 0.1611], ["Ga", 0.6667, 0.1667, 0.1611], ["Ga", 0.8333, 0.5, 0.1611], ["Ga", 0.0, 0.8333, 0.1611], ["Ga", 1.0, 0.3333, 0.1611], ["N", 0.0, 0.5, 0.1743], ["N", 0.1667, 0.8333, 0.1743], ["N", 0.0, 0.0, 0.1743], ["N", 0.1667, 0.3333, 0.1743], ["N", 0.3333, 0.6667, 0.1743], ["N", 0.3333, 0.1667, 0.1743], ["N", 0.5, 0.5, 0.1743], ["N", 0.6667, 0.8333, 0.1743], ["N", 0.5, 0.0, 0.1743], ["N", 0.6667, 0.3333, 0.1743], ["N", 0.8333, 0.6667, 0.1743], ["N", 0.8333, 0.1667, 0.1743], ["Ga", 0.0, 0.5, 0.2148], ["Ga", 0.1667, 0.8333, 0.2148], ["Ga", 0.0, 0.0, 0.2148], ["Ga", 0.1667, 0.3333, 0.2148], ["Ga", 0.3333, 0.6667, 0.2148], ["Ga", 0.3333, 0.1667, 0.2148], ["Ga", 0.5, 0.5, 0.2148], ["Ga", 0.6667, 0.8333, 0.2148], ["Ga", 0.5, 0.0, 0.2148], ["Ga", 0.6667, 0.3333, 0.2148], ["Ga", 0.8333, 0.6667, 0.2148], ["Ga", 0.8333, 0.1667, 0.2148], ["N", 0.1667, 0.6667, 0.228], ["N", 0.3333, 1.0, 0.228], ["N", 0.1667, 0.1667, 0.228], ["N", 0.3333, 0.5, 0.228], ["N", 0.5, 0.8333, 0.228], ["N", 0.5, 0.3333, 0.228], ["N", 0.6667, 0.6667, 0.228], ["N", 0.8333, 1.0, 0.228], ["N", 0.6667, 0.1667, 0.228], ["N", 0.8333, 0.5, 0.228], ["N", 0.0, 0.8333, 0.228], ["N", 1.0, 0.3333, 0.228], ["H", 0.3333, 1.0, 0.2491], ["H", 0.1667, 0.1667, 0.2491], ["H", 0.3333, 0.5, 0.2491], ["H", 0.5, 0.8333, 0.2491], ["H", 0.6667, 0.6667, 0.2491], ["H", 0.6667, 0.1667, 0.2491], ["H", 0.8333, 0.5, 0.2491], ["H", 0.0, 0.8333, 0.2491], ["H", 1.0, 0.3333, 0.2491], ["O", 0.0497, 0.397, 0.6992], ["Ti", 0.3593, 0.0667, 0.6429], ["O", 0.1794, 0.0035, 0.9222], ["O", 0.4765, 0.145, 0.9163], ["O", 0.7161, 0.2835, 0.7577], ["O", 0.6394, 0.2703, 0.818], ["O", 0.3389, 0.8433, 0.9202], ["O", 0.5354, 0.517, 0.6166], ["O", 0.7917, 0.1541, 0.7154], ["O", 0.8391, 0.7253, 0.9635], ["O", 0.1536, 0.3083, 0.6174], ["O", 0.6577, 0.9691, 0.9101], ["O", 0.4703, 0.2008, 0.667], ["Nb", 0.3518, 0.0083, 0.9374], ["O", 0.1316, 0.3933, 0.8019], ["Ti", 0.5815, 0.3547, 0.9255], ["O", 0.6664, 0.7636, 0.7139], ["O", 0.8219, 0.2113, 0.6153], ["Ti", 0.8101, 0.7282, 0.6857], ["O", 0.5549, 0.9658, 0.7446], ["O", 0.0508, 0.1548, 0.9176], ["Ti", 0.1327, 0.6616, 0.938], ["O", 0.2334, 0.827, 0.8589], ["O", 0.0071, 0.0053, 0.6184], ["Ti", 0.7009, 0.2061, 0.6394], ["Ti", 0.7206, 0.1218, 0.7509], ["Ti", 0.0192, 0.8583, 0.6385], ["O", 0.8881, 0.2609, 0.8175], ["O", 0.2676, 0.0002, 0.7557], ["O", 0.7217, 0.1457, 0.8633], ["O", 0.2766, 0.1306, 0.7118], ["Nb", 0.6007, 0.9342, 0.8691], ["Nb", 0.0095, 0.1992, 0.7934], ["O", 0.3459, 0.8986, 0.66], ["Nb", 0.4129, 0.2897, 0.697], ["O", 0.4426, 0.6908, 0.75], ["O", 0.9989, 0.1712, 0.6664], ["Ti", 0.6671, 0.8859, 0.6531], ["O", 0.7979, 0.5953, 0.7672], ["Nb", 0.3126, 0.7223, 0.658], ["O", 0.642, 0.3394, 0.959], ["Ti", 0.1406, 0.9243, 0.7269], ["O", 0.1464, 0.1496, 0.7843], ["Nb", 0.9908, 0.8567, 0.9372], ["O", 0.8477, 0.8806, 0.9216], ["O", 0.4993, 0.7484, 0.6708], ["O", 0.3311, 0.687, 0.9616], ["Ti", 0.3172, 0.9111, 0.8253], ["O", 0.0419, 0.0136, 0.9641], ["Ti", 0.8956, 0.2412, 0.686], ["O", 0.6993, 0.3555, 0.8986], ["Ti", 0.2455, 0.6858, 0.8743], ["O", 0.3203, 0.6793, 0.6209], ["O", 0.5832, 0.3503, 0.7177], ["Ti", 0.6823, 0.1515, 0.8221], ["O", 0.3516, 0.8348, 0.7943], ["O", 0.1658, 0.0156, 0.6577], ["O", 0.5161, 0.6836, 0.9207], ["O", 0.1656, 0.832, 0.9622], ["Nb", 0.1428, 0.1852, 0.645], ["O", 0.8777, 0.2415, 0.9097], ["O", 0.3283, 0.1399, 0.9642], ["O", 0.3133, 0.1653, 0.6178], ["Ti", 0.6818, 0.5268, 0.633], ["Nb", 0.4718, 0.658, 0.7142], ["O", 0.4233, 0.4713, 0.711], ["Nb", 0.0296, 0.4589, 0.8242], ["O", 0.6819, 0.3643, 0.6195], ["O", 0.8403, 0.6829, 0.6173], ["O", 0.334, 0.0719, 0.8129], ["O", 0.667, 0.5468, 0.9185], ["O", 0.8123, 0.3237, 0.6663], ["Ti", 0.8296, 0.7729, 0.7434], ["O", 0.5055, 0.9788, 0.84], ["O", 0.8212, 0.7346, 0.8155], ["Ti", 0.8133, 0.3108, 0.8826], ["O", 0.1154, 0.8454, 0.8099], ["Ti", 0.6571, 0.6642, 0.9412], ["O", 0.4371, 0.7659, 0.8761], ["O", 0.3819, 0.3167, 0.9217], ["O", 0.9323, 0.4395, 0.8584], ["O", 0.6626, 0.0273, 0.7908], ["O", 0.1402, 0.7762, 0.7162], ["Nb", 0.8578, 0.0821, 0.9264], ["O", 0.2965, 0.3041, 0.6672], ["O", 0.6351, 0.835, 0.9633], ["O", 0.7655, 0.851, 0.7689], ["O", 0.2928, 0.6531, 0.7004], ["Nb", 0.7558, 0.4517, 0.7392], ["O", 0.0082, 0.7131, 0.9214], ["Nb", 0.216, 0.2029, 0.9389], ["O", 0.0086, 0.8438, 0.7639], ["O", 0.7735, 0.6217, 0.7185], ["O", 0.1157, 0.6163, 0.6647], ["O", 0.5407, 0.5407, 0.965], ["O", 0.5057, 0.0712, 0.6192], ["Ti", 0.4988, 0.8489, 0.7759], ["O", 0.0273, 0.5267, 0.9615], ["O", 0.6464, 0.8577, 0.6173], ["O", 0.4822, 0.9855, 0.9625], ["Ti", 0.9476, 0.711, 0.7948], ["O", 0.8134, 0.8641, 0.6623], ["O", 0.9083, 0.033, 0.8148], ["Ti", 0.1942, 0.0136, 0.7871], ["O", 0.9836, 0.5678, 0.8025], ["O", 0.9519, 0.8843, 0.716], ["Nb", 0.7463, 0.8522, 0.8084], ["O", 0.844, 0.1285, 0.9617], ["O", 0.9233, 0.5011, 0.724], ["Nb", 0.4866, 0.8095, 0.9384], ["O", 0.2018, 0.3187, 0.9644], ["O", 0.9112, 0.1747, 0.7624], ["O", 0.5548, 0.7614, 0.8036], ["O", 0.6958, 0.0589, 0.6608], ["O", 0.1446, 0.8391, 0.6178], ["O", 0.1968, 0.5697, 0.8448], ["O", 0.7063, 0.8822, 0.8503], ["Ti", 0.0971, 0.5798, 0.7013], ["O", 0.1532, 0.5885, 0.9058], ["O", 0.9592, 0.7399, 0.6686], ["O", 0.6702, 0.5636, 0.6684]]}, "structure_after_r2scan": {"lattice_angstrom": [[9.567, 5.524, 0.0], [-9.567, 5.524, 0.0], [0.0, 0.0, 48.364]], "sites_fractional": [["Ga", 0.9988, 0.501, 0.5739], ["Ga", 0.1645, 0.8368, 0.5809], ["Ga", 0.0006, 0.003, 0.5799], ["Ga", 0.1691, 0.3335, 0.5795], ["Ga", 0.3336, 0.6686, 0.5803], ["Ga", 0.3304, 0.1665, 0.5799], ["Ga", 0.5043, 0.5015, 0.5806], ["Ga", 0.6657, 0.834, 0.5809], ["Ga", 0.498, 0.0049, 0.5812], ["Ga", 0.6641, 0.3299, 0.581], ["Ga", 0.8349, 0.6715, 0.5791], ["Ga", 0.8301, 0.1656, 0.579], ["N", 0.1657, 0.6693, 0.5669], ["N", 0.3312, 0.9996, 0.5667], ["N", 0.166, 0.1676, 0.5657], ["N", 0.3364, 0.5027, 0.5677], ["N", 0.4989, 0.8372, 0.5678], ["N", 0.4995, 0.3322, 0.5671], ["N", 0.6677, 0.6694, 0.5664], ["N", 0.8325, 0.0006, 0.5669], ["N", 0.6646, 0.1675, 0.5661], ["N", 0.8307, 0.4996, 0.5666], ["N", 0.9998, 0.8359, 0.5662], ["N", 0.0007, 0.3342, 0.5668], ["Ga", 0.1682, 0.6691, 0.526], ["Ga", 0.3335, 0.0002, 0.5268], ["Ga", 0.1667, 0.1661, 0.5262], ["Ga", 0.3345, 0.5005, 0.5269], ["Ga", 0.5006, 0.8349, 0.5272], ["Ga", 0.4997, 0.3329, 0.5269], ["Ga", 0.6666, 0.6673, 0.5265], ["Ga", 0.8332, 0.9993, 0.5267], ["Ga", 0.6655, 0.1665, 0.5264], ["Ga", 0.831, 0.4996, 0.5259], ["Ga", 0.0004, 0.8341, 0.5264], ["Ga", 0.0002, 0.3319, 0.5259], ["N", 0.0, 0.5, 0.5132], ["N", 0.1667, 0.8333, 0.5132], ["N", 0.0, 0.0, 0.5132], ["N", 0.1667, 0.3333, 0.5132], ["N", 0.3333, 0.6667, 0.5132], ["N", 0.3333, 0.1667, 0.5132], ["N", 0.5, 0.5, 0.5132], ["N", 0.6667, 0.8333, 0.5132], ["N", 0.5, 0.0, 0.5132], ["N", 0.6667, 0.3333, 0.5132], ["N", 0.8333, 0.6667, 0.5132], ["N", 0.8333, 0.1667, 0.5132], ["Ga", 0.0, 0.5, 0.4727], ["Ga", 0.1667, 0.8333, 0.4727], ["Ga", 0.0, 0.0, 0.4727], ["Ga", 0.1667, 0.3333, 0.4727], ["Ga", 0.3333, 0.6667, 0.4727], ["Ga", 0.3333, 0.1667, 0.4727], ["Ga", 0.5, 0.5, 0.4727], ["Ga", 0.6667, 0.8333, 0.4727], ["Ga", 0.5, 0.0, 0.4727], ["Ga", 0.6667, 0.3333, 0.4727], ["Ga", 0.8333, 0.6667, 0.4727], ["Ga", 0.8333, 0.1667, 0.4727], ["N", 0.1667, 0.6667, 0.4595], ["N", 0.3333, 1.0, 0.4595], ["N", 0.1667, 0.1667, 0.4595], ["N", 0.3333, 0.5, 0.4595], ["N", 0.5, 0.8333, 0.4595], ["N", 0.5, 0.3333, 0.4595], ["N", 0.6667, 0.6667, 0.4595], ["N", 0.8333, 1.0, 0.4595], ["N", 0.6667, 0.1667, 0.4595], ["N", 0.8333, 0.5, 0.4595], ["N", 0.0, 0.8333, 0.4595], ["N", 1.0, 0.3333, 0.4595], ["Ga", 0.1667, 0.6667, 0.419], ["Ga", 0.3333, 1.0, 0.419], ["Ga", 0.1667, 0.1667, 0.419], ["Ga", 0.3333, 0.5, 0.419], ["Ga", 0.5, 0.8333, 0.419], ["Ga", 0.5, 0.3333, 0.419], ["Ga", 0.6667, 0.6667, 0.419], ["Ga", 0.8333, 1.0, 0.419], ["Ga", 0.6667, 0.1667, 0.419], ["Ga", 0.8333, 0.5, 0.419], ["Ga", 0.0, 0.8333, 0.419], ["Ga", 1.0, 0.3333, 0.419], ["N", 0.0, 0.5, 0.4058], ["N", 0.1667, 0.8333, 0.4058], ["N", 0.0, 0.0, 0.4058], ["N", 0.1667, 0.3333, 0.4058], ["N", 0.3333, 0.6667, 0.4058], ["N", 0.3333, 0.1667, 0.4058], ["N", 0.5, 0.5, 0.4058], ["N", 0.6667, 0.8333, 0.4058], ["N", 0.5, 0.0, 0.4058], ["N", 0.6667, 0.3333, 0.4058], ["N", 0.8333, 0.6667, 0.4058], ["N", 0.8333, 0.1667, 0.4058], ["Ga", 0.0, 0.5, 0.3653], ["Ga", 0.1667, 0.8333, 0.3653], ["Ga", 0.0, 0.0, 0.3653], ["Ga", 0.1667, 0.3333, 0.3653], ["Ga", 0.3333, 0.6667, 0.3653], ["Ga", 0.3333, 0.1667, 0.3653], ["Ga", 0.5, 0.5, 0.3653], ["Ga", 0.6667, 0.8333, 0.3653], ["Ga", 0.5, 0.0, 0.3653], ["Ga", 0.6667, 0.3333, 0.3653], ["Ga", 0.8333, 0.6667, 0.3653], ["Ga", 0.8333, 0.1667, 0.3653], ["N", 0.1667, 0.6667, 0.3521], ["N", 0.3333, 1.0, 0.3521], ["N", 0.1667, 0.1667, 0.3521], ["N", 0.3333, 0.5, 0.3521], ["N", 0.5, 0.8333, 0.3521], ["N", 0.5, 0.3333, 0.3521], ["N", 0.6667, 0.6667, 0.3521], ["N", 0.8333, 1.0, 0.3521], ["N", 0.6667, 0.1667, 0.3521], ["N", 0.8333, 0.5, 0.3521], ["N", 0.0, 0.8333, 0.3521], ["N", 1.0, 0.3333, 0.3521], ["H", 0.3333, 1.0, 0.331], ["H", 0.1667, 0.1667, 0.331], ["H", 0.3333, 0.5, 0.331], ["H", 0.5, 0.8333, 0.331], ["H", 0.6667, 0.6667, 0.331], ["H", 0.6667, 0.1667, 0.331], ["H", 0.8333, 0.5, 0.331], ["H", 0.0, 0.8333, 0.331], ["H", 1.0, 0.3333, 0.331], ["Ga", 0.0009, 0.5005, 0.9992], ["Ga", 0.1674, 0.8317, 0.0006], ["Ga", 0.0043, 1.0, 0.0009], ["Ga", 0.1698, 0.3316, 0.0007], ["Ga", 0.3314, 0.6662, 0.0007], ["Ga", 0.3328, 0.1631, 0.0019], ["Ga", 0.5017, 0.5005, 0.0019], ["Ga", 0.6657, 0.833, 0.0016], ["Ga", 0.5, 0.9981, 0.0007], ["Ga", 0.6634, 0.3335, 0.9962], ["Ga", 0.8342, 0.6703, 0.0005], ["Ga", 0.835, 0.1624, 0.9997], ["N", 0.1657, 0.6649, 0.0139], ["N", 0.3342, 0.9971, 0.0142], ["N", 0.1682, 0.1659, 0.0147], ["N", 0.334, 0.5011, 0.0134], ["N", 0.4989, 0.8321, 0.0141], ["N", 0.5004, 0.3316, 0.0132], ["N", 0.6686, 0.6687, 0.0146], ["N", 0.8352, 0.9976, 0.0136], ["N", 0.6693, 0.1687, 0.0114], ["N", 0.8312, 0.4988, 0.0113], ["N", 0.0023, 0.8327, 0.014], ["N", 0.0007, 0.332, 0.012], ["Ga", 0.1665, 0.6666, 0.0538], ["Ga", 0.3332, 0.9992, 0.054], ["Ga", 0.1668, 0.1665, 0.0543], ["Ga", 0.3334, 0.5004, 0.0537], ["Ga", 0.4996, 0.8331, 0.054], ["Ga", 0.5007, 0.333, 0.0535], ["Ga", 0.6675, 0.6674, 0.0542], ["Ga", 0.8338, 0.9996, 0.0538], ["Ga", 0.6671, 0.1677, 0.0527], ["Ga", 0.8325, 0.4995, 0.0526], ["Ga", 0.0004, 0.8332, 0.0539], ["Ga", 0.0001, 0.3334, 0.0531], ["N", 0.0, 0.5, 0.0669], ["N", 0.1667, 0.8333, 0.0669], ["N", 0.0, 0.0, 0.0669], ["N", 0.1667, 0.3333, 0.0669], ["N", 0.3333, 0.6667, 0.0669], ["N", 0.3333, 0.1667, 0.0669], ["N", 0.5, 0.5, 0.0669], ["N", 0.6667, 0.8333, 0.0669], ["N", 0.5, 0.0, 0.0669], ["N", 0.6667, 0.3333, 0.0669], ["N", 0.8333, 0.6667, 0.0669], ["N", 0.8333, 0.1667, 0.0669], ["Ga", 0.0, 0.5, 0.1074], ["Ga", 0.1667, 0.8333, 0.1074], ["Ga", 0.0, 0.0, 0.1074], ["Ga", 0.1667, 0.3333, 0.1074], ["Ga", 0.3333, 0.6667, 0.1074], ["Ga", 0.3333, 0.1667, 0.1074], ["Ga", 0.5, 0.5, 0.1074], ["Ga", 0.6667, 0.8333, 0.1074], ["Ga", 0.5, 0.0, 0.1074], ["Ga", 0.6667, 0.3333, 0.1074], ["Ga", 0.8333, 0.6667, 0.1074], ["Ga", 0.8333, 0.1667, 0.1074], ["N", 0.1667, 0.6667, 0.1206], ["N", 0.3333, 1.0, 0.1206], ["N", 0.1667, 0.1667, 0.1206], ["N", 0.3333, 0.5, 0.1206], ["N", 0.5, 0.8333, 0.1206], ["N", 0.5, 0.3333, 0.1206], ["N", 0.6667, 0.6667, 0.1206], ["N", 0.8333, 1.0, 0.1206], ["N", 0.6667, 0.1667, 0.1206], ["N", 0.8333, 0.5, 0.1206], ["N", 0.0, 0.8333, 0.1206], ["N", 1.0, 0.3333, 0.1206], ["Ga", 0.1667, 0.6667, 0.1611], ["Ga", 0.3333, 1.0, 0.1611], ["Ga", 0.1667, 0.1667, 0.1611], ["Ga", 0.3333, 0.5, 0.1611], ["Ga", 0.5, 0.8333, 0.1611], ["Ga", 0.5, 0.3333, 0.1611], ["Ga", 0.6667, 0.6667, 0.1611], ["Ga", 0.8333, 1.0, 0.1611], ["Ga", 0.6667, 0.1667, 0.1611], ["Ga", 0.8333, 0.5, 0.1611], ["Ga", 0.0, 0.8333, 0.1611], ["Ga", 1.0, 0.3333, 0.1611], ["N", 0.0, 0.5, 0.1743], ["N", 0.1667, 0.8333, 0.1743], ["N", 0.0, 0.0, 0.1743], ["N", 0.1667, 0.3333, 0.1743], ["N", 0.3333, 0.6667, 0.1743], ["N", 0.3333, 0.1667, 0.1743], ["N", 0.5, 0.5, 0.1743], ["N", 0.6667, 0.8333, 0.1743], ["N", 0.5, 0.0, 0.1743], ["N", 0.6667, 0.3333, 0.1743], ["N", 0.8333, 0.6667, 0.1743], ["N", 0.8333, 0.1667, 0.1743], ["Ga", 0.0, 0.5, 0.2148], ["Ga", 0.1667, 0.8333, 0.2148], ["Ga", 0.0, 0.0, 0.2148], ["Ga", 0.1667, 0.3333, 0.2148], ["Ga", 0.3333, 0.6667, 0.2148], ["Ga", 0.3333, 0.1667, 0.2148], ["Ga", 0.5, 0.5, 0.2148], ["Ga", 0.6667, 0.8333, 0.2148], ["Ga", 0.5, 0.0, 0.2148], ["Ga", 0.6667, 0.3333, 0.2148], ["Ga", 0.8333, 0.6667, 0.2148], ["Ga", 0.8333, 0.1667, 0.2148], ["N", 0.1667, 0.6667, 0.228], ["N", 0.3333, 1.0, 0.228], ["N", 0.1667, 0.1667, 0.228], ["N", 0.3333, 0.5, 0.228], ["N", 0.5, 0.8333, 0.228], ["N", 0.5, 0.3333, 0.228], ["N", 0.6667, 0.6667, 0.228], ["N", 0.8333, 1.0, 0.228], ["N", 0.6667, 0.1667, 0.228], ["N", 0.8333, 0.5, 0.228], ["N", 0.0, 0.8333, 0.228], ["N", 1.0, 0.3333, 0.228], ["H", 0.3333, 1.0, 0.2491], ["H", 0.1667, 0.1667, 0.2491], ["H", 0.3333, 0.5, 0.2491], ["H", 0.5, 0.8333, 0.2491], ["H", 0.6667, 0.6667, 0.2491], ["H", 0.6667, 0.1667, 0.2491], ["H", 0.8333, 0.5, 0.2491], ["H", 0.0, 0.8333, 0.2491], ["H", 1.0, 0.3333, 0.2491], ["O", 0.0381, 0.3857, 0.7049], ["Ti", 0.3344, 0.0311, 0.6412], ["O", 0.178, 0.9972, 0.922], ["O", 0.4749, 0.135, 0.9169], ["O", 0.7586, 0.2905, 0.7477], ["O", 0.6527, 0.1999, 0.8051], ["O", 0.34, 0.8357, 0.9204], ["O", 0.5492, 0.5049, 0.617], ["O", 0.7991, 0.1065, 0.7117], ["O", 0.8385, 0.7161, 0.9632], ["O", 0.1603, 0.3075, 0.6165], ["O", 0.6518, 0.9483, 0.9111], ["O", 0.4516, 0.1645, 0.6666], ["Nb", 0.3491, 0.9994, 0.9377], ["O", 0.135, 0.3487, 0.8029], ["Ti", 0.5803, 0.3475, 0.925], ["O", 0.6596, 0.7647, 0.6943], ["O", 0.8072, 0.1711, 0.6159], ["Ti", 0.8128, 0.7154, 0.6872], ["O", 0.5919, 0.9655, 0.7523], ["O", 0.0483, 0.1503, 0.9176], ["Ti", 0.1345, 0.6538, 0.9385], ["O", 0.2327, 0.7725, 0.8557], ["O", 0.01, 0.0045, 0.6177], ["Ti", 0.6833, 0.1609, 0.6396], ["Ti", 0.7535, 0.1205, 0.7465], ["Ti", 0.0066, 0.8432, 0.6408], ["O", 0.9003, 0.2079, 0.8217], ["O", 0.2834, 0.9742, 0.7545], ["O", 0.7097, 0.1128, 0.8647], ["O", 0.2601, 0.0995, 0.7114], ["Nb", 0.5993, 0.8987, 0.8706], ["Nb", 0.0206, 0.1558, 0.7939], ["O", 0.3353, 0.8737, 0.6598], ["Nb", 0.3969, 0.2542, 0.6946], ["O", 0.4778, 0.6866, 0.7428], ["O", 0.0014, 0.168, 0.6648], ["Ti", 0.6639, 0.8436, 0.6547], ["O", 0.8327, 0.5739, 0.7638], ["Nb", 0.3016, 0.6979, 0.6547], ["O", 0.6429, 0.3312, 0.9583], ["Ti", 0.1452, 0.9005, 0.7275], ["O", 0.1617, 0.1181, 0.7826], ["Nb", 0.9914, 0.8473, 0.9369], ["O", 0.8496, 0.8724, 0.9209], ["O", 0.4722, 0.6957, 0.6626], ["O", 0.3255, 0.6798, 0.9621], ["Ti", 0.3255, 0.8644, 0.8226], ["O", 0.0368, 0.007, 0.9635], ["Ti", 0.9079, 0.2338, 0.6862], ["O", 0.6894, 0.343, 0.8965], ["Ti", 0.2441, 0.6401, 0.8742], ["O", 0.305, 0.6673, 0.6173], ["O", 0.5696, 0.3241, 0.7154], ["Ti", 0.6926, 0.0983, 0.8223], ["O", 0.3774, 0.792, 0.7933], ["O", 0.1583, 0.0034, 0.6579], ["O", 0.5071, 0.6663, 0.923], ["O", 0.164, 0.8263, 0.9622], ["Nb", 0.1409, 0.1737, 0.6421], ["O", 0.8622, 0.2213, 0.9111], ["O", 0.3253, 0.133, 0.9642], ["O", 0.3079, 0.1527, 0.6175], ["Ti", 0.6941, 0.5087, 0.6332], ["Nb", 0.4688, 0.6342, 0.7063], ["O", 0.4219, 0.4506, 0.7059], ["Nb", 0.0301, 0.4084, 0.8261], ["O", 0.6866, 0.3443, 0.6194], ["O", 0.8511, 0.6653, 0.6171], ["O", 0.345, 0.0293, 0.8123], ["O", 0.6665, 0.5394, 0.9181], ["O", 0.7967, 0.2802, 0.6669], ["Ti", 0.8448, 0.7493, 0.7477], ["O", 0.507, 0.9369, 0.8409], ["O", 0.8392, 0.6996, 0.8141], ["Ti", 0.7961, 0.2814, 0.8829], ["O", 0.1356, 0.8007, 0.8069], ["Ti", 0.6541, 0.6517, 0.9419], ["O", 0.4377, 0.7319, 0.8775], ["O", 0.3807, 0.3075, 0.9213], ["O", 0.9226, 0.3993, 0.8585], ["O", 0.68, 0.9504, 0.8003], ["O", 0.1466, 0.7524, 0.7161], ["Nb", 0.8565, 0.0683, 0.9278], ["O", 0.2933, 0.2841, 0.6657], ["O", 0.636, 0.8251, 0.9634], ["O", 0.772, 0.8251, 0.7689], ["O", 0.2902, 0.6313, 0.6974], ["Nb", 0.7478, 0.4402, 0.7321], ["O", 0.0119, 0.7061, 0.921], ["Nb", 0.2145, 0.1963, 0.9387], ["O", 0.0288, 0.8236, 0.7645], ["O", 0.7218, 0.6123, 0.7229], ["O", 0.1037, 0.5802, 0.6619], ["O", 0.5398, 0.5247, 0.9652], ["O", 0.4959, 0.0502, 0.6184], ["Ti", 0.5279, 0.8084, 0.7754], ["O", 0.0251, 0.5206, 0.9617], ["O", 0.6537, 0.8232, 0.6181], ["O", 0.4808, 0.9764, 0.9627], ["Ti", 0.9606, 0.6683, 0.7946], ["O", 0.8392, 0.8443, 0.6581], ["O", 0.9307, 0.9868, 0.8142], ["Ti", 0.2065, 0.9784, 0.7862], ["O", 0.9866, 0.5199, 0.8042], ["O", 0.951, 0.85, 0.7168], ["Nb", 0.7481, 0.8118, 0.8118], ["O", 0.8424, 0.1203, 0.9626], ["O", 0.8927, 0.5096, 0.7084], ["Nb", 0.484, 0.8002, 0.939], ["O", 0.2012, 0.3126, 0.9642], ["O", 0.9159, 0.144, 0.7637], ["O", 0.5659, 0.6931, 0.8009], ["O", 0.6628, 0.0042, 0.6587], ["O", 0.1568, 0.85, 0.6185], ["O", 0.1918, 0.5028, 0.8486], ["O", 0.7092, 0.8463, 0.8518], ["Ti", 0.0894, 0.5688, 0.6988], ["O", 0.1564, 0.5729, 0.9075], ["O", 0.9719, 0.7298, 0.6698], ["O", 0.6917, 0.5449, 0.669]]}, "definitions": "The barrier for holes is the channel's valence edge less the insulator's, and that for electrons is the insulator's conduction edge less the channel's. By our own rule, the glass's valence edge passes over one filled level for every 20 anions, which in oxides usually puts it 0.2 to 0.7 eV under the highest, and with nitrogen can put it further. Its conduction edge passes over up to as many empty levels that are spread over fewer than ten atoms.", "run_times": ["r²SCAN and HSE06 on the channel's crystal (4 atoms): 11 s on 16 vCPUs (Intel Xeon).", "melt, quench and vibrations of the glass with PET-MAD, 6 runs (96 atoms): 1,550 to 1,651 s each on 4 vCPUs (AMD EPYC).", "r²SCAN relaxation of the glass in the DFT code, 6 runs (96 atoms): 234 to 542 s each on 16 vCPUs (AMD EPYC).", "levels of the glass in the DFT code, once with HSE06 and twice with dielectric-dependent PBE0, 6 runs (96 atoms): 279 to 1,022 s each on 16 vCPUs (AMD EPYC, Intel Xeon).", "melt and quench of the insulator on the channel with PET-MAD, 10 runs (289 atoms): 921 to 1,795 s each on 16 vCPUs (AMD EPYC).", "r²SCAN relaxation of the stack in the DFT code, 10 runs (379 atoms): 476 to 1,915 s each on 16 vCPUs (AMD EPYC, Intel Xeon)."]}